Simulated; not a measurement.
{"formula": "Fe2TiSn", "space_group": "Fm-3m", "property": "magnetic ordering temperature, exchange couplings and magnons", "method": {"name": "r²SCAN linear response, with a classical Monte Carlo", "program": "The DFT code and UppASD 6.0.2"}, "notes": ["The spins are turned slightly, with all the electrons free to relax, and the energy is mapped on E = −Σ J e·e over pairs of unit vectors, so a positive J favours parallel spins.", "The Curie–Weiss temperature is much rougher than an ordering temperature, and can have the wrong sign where couplings compete.", "A coupling's neighbours are the number of such pairs that an atom of its first site has, on average.", "The values leave out spin–orbit coupling.", "The remaining notes are on the crystal's structure and ground state.", "r²SCAN puts the magnetic metals Cr, Fe and Co too low in energy beside many of their compounds, so one that has been made can seem unstable, most of all where that element is among its competing phases.", "r²SCAN can give a metal moments that are too large, or that the real one lacks, and can choose the wrong order."], "caution": "Some of these results are doubtful; see the notes after them.", "values": {"neel_temperature_K": 256, "mean_field_temperature_K": 536, "curie_weiss_temperature_K": 515, "model_keeps_the_order": true, "magnon_bandwidth_meV": 535, "mean_spins_with_what_they_induce_μB": {"Fe": 1.36}, "chief_couplings": [{"pair": "Fe–Fe", "distance_Å": 3.07, "neighbours": 4, "spins": "parallel", "J_meV": 44.7}, {"pair": "Fe–Fe", "distance_Å": 3.07, "neighbours": 2, "spins": "opposed", "J_meV": 26.3}, {"pair": "Fe–Fe", "distance_Å": 4.34, "neighbours": 8, "spins": "opposed", "J_meV": -14.6}, {"pair": "Fe–Fe", "distance_Å": 4.34, "neighbours": 4, "spins": "parallel", "J_meV": -9.3}, {"pair": "Fe–Fe", "distance_Å": 5.31, "neighbours": 4, "spins": "opposed", "J_meV": 4.9}, {"pair": "Fe–Fe", "distance_Å": 5.31, "neighbours": 4, "spins": "opposed", "J_meV": -4.5}, {"pair": "Fe–Fe", "distance_Å": 6.13, "neighbours": 4, "spins": "parallel", "J_meV": 5.1}, {"pair": "Fe–Fe", "distance_Å": 6.13, "neighbours": 2, "spins": "parallel", "J_meV": -0.4}, {"pair": "Fe–Fe", "distance_Å": 6.86, "neighbours": 16, "spins": "half opposed", "J_meV": 2.0}, {"pair": "Fe–Fe", "distance_Å": 6.86, "neighbours": 8, "spins": "parallel", "J_meV": 0.0}, {"pair": "Fe–Fe", "distance_Å": 7.51, "neighbours": 16, "spins": "opposed", "J_meV": 1.3}, {"pair": "Fe–Fe", "distance_Å": 7.51, "neighbours": 8, "spins": "parallel", "J_meV": 0.6}, {"pair": "Fe–Fe", "distance_Å": 9.2, "neighbours": 30, "spins": "33% opposed", "J_meV": {"from": -2.3, "to": 1.2}}]}, "structure": {"cell": {"a": 6.133}, "sites": [["Fe", "8c", 0.25, 0.25, 0.25], ["Ti", "4a", 0, 0, 0], ["Sn", "4b", 0.5, 0.5, 0.5]], "relaxed_in": "r²SCAN", "starting_structure": "a measured one from the Crystallography Open Database"}, "ground_state": {"method": "r²SCAN", "program": "dft", "energy_above_hull_meV_per_atom": 69, "magnetic_order": "antiferromagnetic"}, "notes_on_the_results": {"notes": ["In this calculation it is a metal.", "All of one atom's couplings add up to: Fe +206 meV. In such a sum each counts as positive where it favours this order. The model fades them out between 12 and 24 Å, and each sum is of the faded ones, though the chief couplings are given whole. Pairs that the crystal's symmetry relates have different couplings in this order, which no Heisenberg model on a rigid lattice would give. One cause may be that the order strains the cell, so that the pairs' lengths differ from those listed by up to 0.07 Å. The couplings are therefore averaged, and then add up to: Fe +138 meV. In the model, parallel spins lie 2.7 meV per spin above this order, with the structure held.", "In the model this order is stable against every small turn, so no spiral, canting or other order lies lower. That is for the averaged couplings. With those that were calculated, a small turn lowers this order's energy. But the DFT code, with all the couplings that its k-mesh gives and none faded out, warned that the order is unstable. So it is doubtful that the order holds, though the model keeps it.", "Couplings that oppose this order cancel 61% of those that favour it. The Monte Carlo's figure is sensitive to errors in that share.", "The magnons are from linear spin-wave theory without anisotropy, and long waves travel at 9.4 km/s in the fastest direction. The long waves' speed in the slowest direction couldn't be settled. But the long waves depend too much on distant couplings for that to be given as a value. The higher magnons would be broadened by the electrons' spin flips.", "The response is on a k-mesh of 864 points, with a smearing of 0.1 eV.", "A metal's distant couplings converge slowly. In our test on 142 metals of up to 16 atoms, by the force theorem, a k-mesh 1.5 times as fine, with the couplings faded out by 36 Å, changed the mean-field temperature by a median 1%. It changed those stiffnesses and magnon speeds that we would give as values by a median 3%, and one in ten by over 14%, and it reversed the order's stability against small turns in 9 of the metals.", "The remaining notes are on the crystal's structure and ground state.", "In its magnetic order, a distortion strains the crystal by up to 1.1%, which is averaged out in the structure that is given."]}, "run_times": {"this_property": ["r²SCAN single point (8 atoms, 150 k-points, spin-polarised, light settings): 13 s on 4 vCPUs (AMD EPYC).", "r²SCAN single point with exchange couplings (8 atoms, 864 k-points, spin-polarised): 5.8 min on 8 vCPUs (Intel Xeon).", "UppASD, classical Heisenberg Monte Carlo temperature scan with the model's ground state and spin waves (4 spins and 3,996 couplings per cell, supercells of some thousands of spins): 9.1 min on 4 vCPUs (AMD EPYC).", "Together these used 83 vCPU-minutes."]}}